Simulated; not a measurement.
{"title": "On α-AlF₃(01-12) with one added AlF₃ unit, one Al atom takes 2 NMe₃", "sort": "ligand addition", "process": "A model of a step in thermal atomic layer etching. Materials and reagents are varied systematically, so this pair needn't be a known or workable etch.", "surface": "α-AlF₃(01-12) with one added AlF₃ unit. The reacting atom is the added Al. It starts with 5 F as neighbours, of which 1 F is terminal.", "notation": "Each energy is that of its equation's right side less the left, so it's negative where energy is released. What isn't in square brackets is a gas. NMe₃ is trimethylamine.", "series": [{"series": "On fluorides and fluorinated surfaces, a metal atom takes 2 NMe₃", "what_changes": "the surface", "here": "α-AlF₃(01-12) with one added AlF₃ unit"}, {"series": "On surfaces of AlF₃, a metal atom takes 2 NMe₃", "what_changes": "the face or the site", "here": "α-AlF₃(01-12) with one added AlF₃ unit"}, {"series": "On α-AlF₃(01-12) with one added AlF₃ unit, one Al atom takes 2 of a neutral base", "what_changes": "the ligand", "here": "NMe₃"}, {"series": "On α-AlF₃(01-12) with one added AlF₃ unit, one Al atom takes one NMe₃ after another", "what_changes": "their number", "here": 2}], "method": {"slab": "The slab was cut from the crystal, at r²SCAN+rVV10's lattice, as a stoichiometric and nonpolar one whose ending the learned potential PET-MAD chose. Both its sides were relaxed in r²SCAN+rVV10 before its lowest atoms were held. One formula unit was then put on top, in the lowest place that the potential found, as a model of a rough surface. For this record DFT relaxed all but the 56 held atoms of the slab's 196 (Al₄₉F₁₄₇), in a periodic cell of 13.87 by 13.87 Å at 88° (1.92 nm²) that is 32.5 Å high.", "dft": "Plane-wave PAW DFT in our DFT code, with a cutoff of 570 eV (around which the plane waves fade out), the Γ point alone, Gaussian smearing of 0.02 eV and a dipole correction. Each gas is one molecule in a box, at the same cutoff. Structures were converged on r²SCAN+rVV10's own forces, to 0.03 eV/Å unless a doubt says otherwise, by our optimiser, in which a learned potential only chooses the next point. Each energy is then a single point with a search for lower electronic states, magnetic ones included. The values in HSE06-D3(BJ), rev-vdW-DF2, RPBE and ωB97M-V are such single points on r²SCAN+rVV10's structures, and not those methods' own minima or saddles. RPBE has no dispersion term, so can put a state that dispersion binds, as it does a large adsorbed molecule, far too high.", "search": "Each changed surface was searched with the potential PET-MAD-S 1.6, learned from r²SCAN without spin, with D3(BJ) added, in 288 to 480 relaxations from random starts, short hot dynamics, ligands placed anew and hops of anions. Only forms in which every ligand is whole and bonded to the reacting atom, and no other metal atom has moved by over 1.6 Å, were counted. Those counts include a deeper search, from new starts and with more moves of anions, for the surface with 2 NMe₃ on its Al atom and the surface without its Al atom and 3 F. The vacancy was also searched without the limit on moves, which gained 0.1 eV at most. More starts were then made from these states' forms and their relatives' (with other ligands, or more or fewer, on this slab or a like one), and most were first relaxed and ranked with a second learned potential. Such a start led DFT to the given form of [the surface with 2 NMe₃ on its Al atom]. This record's counts and times leave out that ranking, and the starts that weren't kept. Molecules' shapes and spins were searched with the learned potential OrbMol-v2. DFT relaxed the lowest one or few of each, and its own lowest is given. A lower form may exist.", "crystal": "The bulk crystal is AlF₃ in the space group R-3c, relaxed in r²SCAN+rVV10, with a 5×5×5 mesh of k-points."}, "known_errors": ["This sort of step hasn't been checked against measurements on surfaces.", "A search with twice the effort and another seed led DFT to a form of one of the changed surfaces over 0.1 eV lower in 11 of 46 repeated cases (by up to 1.33 eV). Those repeats were made without any deeper search. On halides, slabs with 1.5 to 2.1 times the atoms changed 12 cases' energies by 0.076 eV on average (2.1% of their mean size), and by at most 0.22. VASP, on the same structures and where it found the same total moments, changed 26 cases' energies by 0.035 eV on average (1.3% of their mean size), and by at most 0.18. A finer k-mesh changed 24 cases' energies by 0.007 eV on average (0.2% of their mean size), and by at most 0.08.", "With two or more ligands on the atom, one search alone can miss a far lower form. ", "Molecules and crystals passed our check of the changes between like cases, against measured or tabulated enthalpies, which include the vibrations that these energies lack. r²SCAN+rVV10's mean errors, with their shares of the enthalpies' mean size, were 0.17 eV (5%) for 19 sublimations of halides, 0.10 eV (9%) for 13 gaseous dimers and adducts, 0.31 eV (33%) for 9 gas reactions that each exchange two to four F for Cl (half of it from InF₃ alone) and 0.33 eV (35%) for 4 reactions that form gaseous acetylacetonates. In the first two groups its values mostly lie above the enthalpies. On r²SCAN+rVV10's structures the four shares were 4, 8, 50 and 52% in HSE06-D3(BJ); 11, 10, 39 and 46% in rev-vdW-DF2; 43, 42, 41 and 53% in RPBE; 4, 5, 35 and 24% in ωB97M-V.", "Energies are electronic ones, extrapolated to no smearing, with no zero-point, thermal or entropy terms and no spin–orbit coupling. They hold for this slab and coverage, and the slab's size wasn't varied for this case.", "These are differences between minima. No barrier was calculated, nor any decomposition of the ligands, and each gas is the one written molecule, though some would condense or form larger ones."], "values": [{"quantity": "energy to take up the last ligand", "definition": "[the surface with 1 NMe₃ on its Al atom] + NMe₃ → [the surface with 2 NMe₃ on its Al atom]", "eV": {"r²SCAN+rVV10": -1.26, "HSE06-D3(BJ)": -1.04, "rev-vdW-DF2": -1.02, "RPBE": 0.21, "ωB97M-V": -1.29}, "agreement": "The 4 methods with dispersion agree on the sign, and span 0.27 eV, or 21% of r²SCAN+rVV10's value. RPBE, without dispersion, has the opposite sign to r²SCAN+rVV10."}, {"quantity": "energy for the atom to leave with its ligands", "definition": "[the surface with 2 NMe₃ on its Al atom] → [the surface without its Al atom and 3 F] + AlF₃(NMe₃)₂", "eV": {"r²SCAN+rVV10": 2.79, "HSE06-D3(BJ)": 2.51, "rev-vdW-DF2": 2.31, "RPBE": 0.52, "ωB97M-V": 2.76}, "agreement": "The 4 methods with dispersion agree on the sign, and span 0.48 eV, or 17% of r²SCAN+rVV10's value. RPBE, without dispersion, has the same sign as r²SCAN+rVV10."}, {"quantity": "energy for the atom to leave as its plain halide", "definition": "[the starting surface] → [the surface without its Al atom and 3 F] + AlF₃", "eV": {"r²SCAN+rVV10": 3.51, "HSE06-D3(BJ)": 3.19, "rev-vdW-DF2": 2.85, "RPBE": 1.82, "ωB97M-V": 3.32}, "agreement": "The 4 methods with dispersion agree on the sign, and span 0.66 eV, or 19% of r²SCAN+rVV10's value. RPBE, without dispersion, has the same sign as r²SCAN+rVV10."}, {"quantity": "energy of the whole removal from this site", "definition": "[the starting surface] + 2 NMe₃ → [the surface without its Al atom and 3 F] + AlF₃(NMe₃)₂", "eV": {"r²SCAN+rVV10": 0.3, "HSE06-D3(BJ)": 0.26, "rev-vdW-DF2": 0.04, "RPBE": -0.07, "ωB97M-V": 0.21}, "agreement": "The 4 methods with dispersion agree on the sign, and span 0.26 eV, or 87% of r²SCAN+rVV10's value. RPBE, without dispersion, has the opposite sign to r²SCAN+rVV10."}, {"quantity": "energy of the whole removal from the bulk crystal", "definition": "[one Al atom's share of the bulk crystal] + 2 NMe₃ → AlF₃(NMe₃)₂", "eV": {"r²SCAN+rVV10": 0.21, "HSE06-D3(BJ)": 0.2, "rev-vdW-DF2": 0.02, "RPBE": -0.07, "ωB97M-V": 0.14}, "agreement": "The 4 methods with dispersion agree on the sign, and span 0.19 eV, or 90% of r²SCAN+rVV10's value. RPBE, without dispersion, has the opposite sign to r²SCAN+rVV10."}], "notes": ["In the search for the surface with 1 NMe₃ on its Al atom, the learned potential met a form 0.53 eV below its own lowest, in which a ligand was no longer bonded to the reacting atom, and which DFT didn't calculate. That form was passed over, so the state may be metastable.", "In the search for the surface with 2 NMe₃ on its Al atom, the learned potential met a form 0.93 eV below the given one, in which a ligand was no longer bonded to the reacting atom, and which DFT didn't calculate. That form was passed over, so the state may be metastable.", "With 2 NMe₃, 1 of the surface's own F has gone to a new site, and that state's energy includes this, on which the methods can differ much."], "states": {"about": "All of these are r²SCAN+rVV10's, unless a key names another method. An atom's number is its place in the cell, and a bonded neighbour is any atom within about 1.3 times the sum of the covalent radii. A slab's gap and edges are those of the whole thin slab at its k-points, surface states and underside included, so they aren't the material's own. Where a molecule has no bound empty level, its LUMO is a state of its box. The dipole is the whole cell's, and is positive where its positive end is on top. Numbers differ from state to state. Positions are those of the reacting atom, its ligands and their bonded neighbours, or of the atoms around a vacancy, with the vacuum along +z.", "each": [{"state": "the starting surface", "formula": "Al₄₉F₁₄₇", "bonded_neighbours_Å": {"Al193": "F195 1.63, F181 1.83, F196 1.84, F194 1.84, F183 1.85"}, "bonds_that_tie_it_to_the_surface_Å": {"Al193": [1.83, 1.84, 1.84, 1.85]}, "bader_charges_e": {"Al193": 2.64}, "gap_eV": {"r²SCAN+rVV10": 6.67, "HSE06-D3(BJ)": 8.11}, "band_edges_from_the_vacuum_eV": {"r²SCAN+rVV10": {"highest_filled": -9.94, "lowest_empty": -3.27}, "HSE06-D3(BJ)": {"highest_filled": -11.13, "lowest_empty": -3.02}}, "dipole_e_Å": 0.18, "positions_Å": "F181 3.50 0.83 16.38; F183 1.04 3.36 16.57; Al193 2.30 2.06 16.99; F194 1.07 0.82 16.41; F195 2.34 2.02 18.61; F196 3.59 3.25 16.41"}, {"state": "the surface with 1 NMe₃ on its Al atom", "formula": "Al₄₉C₃H₉NF₁₄₇", "other_starts_relaxed_by_dft_lie_higher_by_eV": [0.03, 0.32, 0.4], "bonded_neighbours_Å": {"Al193": "F195 1.66, F183 1.67, F194 1.80, F181 1.93, N197 2.02"}, "bonds_that_tie_it_to_the_surface_Å": {"Al193": [1.8, 1.93]}, "ligands'_bonds_to_metal_atoms_Å": ["NMe₃: N197–Al193 2.02"], "rise_from_its_starting_place_Å": 0.75, "bader_charges_e": {"Al193": 2.61, "N197": -1.2, "sum over the ligands": 0.07}, "gap_eV": {"r²SCAN+rVV10": 5.29, "HSE06-D3(BJ)": 6.32}, "dipole_e_Å": 0.83}, {"state": "the surface with 2 NMe₃ on its Al atom", "formula": "Al₄₉C₆H₁₈N₂F₁₄₇", "other_starts_relaxed_by_dft_lie_higher_by_eV": [0.17, 0.25, 0.55, 0.6], "bonded_neighbours_Å": {"Al193": "F195 1.67, F194 1.78, F181 1.87, N210 1.99, N197 2.10"}, "bonds_that_tie_it_to_the_surface_Å": {"Al193": [1.78, 1.87]}, "ligands'_bonds_to_metal_atoms_Å": ["NMe₃: N197–Al193 2.10", "NMe₃: N210–Al193 1.99"], "rise_from_its_starting_place_Å": 0.81, "bader_charges_e": {"Al193": 2.59, "N197": -1.19, "N210": -1.25, "sum over the ligands": 0.16}, "gap_eV": {"r²SCAN+rVV10": 6.37, "HSE06-D3(BJ)": 7.58}, "band_edges_from_the_vacuum_eV": {"r²SCAN+rVV10": {"highest_filled": -7.66, "lowest_empty": -1.29}, "HSE06-D3(BJ)": {"highest_filled": -8.63, "lowest_empty": -1.05}}, "dipole_e_Å": 2.34, "positions_Å": "F181 3.40 0.71 16.48; Al193 2.08 0.55 17.79; F194 1.04 0.09 16.42; F195 2.66 1.93 18.51; N197 0.29 0.75 18.85; C198 -0.46 1.80 18.09; C199 -0.58 -0.46 18.92; C200 0.45 1.30 20.22; H201 -0.82 1.39 17.16; H202 -1.33 2.10 18.68; H203 0.18 2.66 17.92; H204 -0.18 -1.16 19.64; H205 -0.64 -0.93 17.94; H206 -1.59 -0.16 19.23; H207 -0.54 1.54 20.63; H208 0.93 0.58 20.88; H209 1.05 2.20 20.18; N210 2.99 -1.01 18.65; C211 4.44 -1.05 18.27; C212 2.36 -2.30 18.25; C213 2.94 -0.90 20.13; H214 4.55 -1.33 17.23; H215 4.92 -1.83 18.86; H216 4.89 -0.09 18.48; H217 2.94 -3.13 18.67; H218 1.33 -2.34 18.61; H219 2.37 -2.40 17.18; H220 3.31 0.07 20.44; H221 1.92 -1.05 20.47; H222 3.57 -1.69 20.56"}, {"state": "NMe₃", "formula": "C₃H₉N", "bader_charges_e": {"N1": -1.03}}, {"state": "the surface without its Al atom and 3 F", "formula": "Al₄₈F₁₄₄", "bonded_neighbours_Å": {"F180": "Al35 1.66", "F192": "Al45 1.66", "Al45": "F192 1.66, F173 1.84, F169 1.84, F182 1.85, F174 1.86, F168 1.90", "Al34": "F150 1.73, F173 1.76, F149 1.76, F148 1.76, F152 1.76", "Al47": "F146 1.73, F65 1.75, F169 1.76, F145 1.76, F175 1.76", "F182": "Al16 1.76, Al45 1.85", "Al16": "F101 1.73, F102 1.75, F100 1.76, F182 1.76, F103 1.76"}, "gap_eV": {"r²SCAN+rVV10": 6.76, "HSE06-D3(BJ)": 8.2}, "dipole_e_Å": 0.0, "positions_Å": "Al16 -2.95 3.88 14.53; Al34 3.98 3.88 14.53; Al45 0.55 3.86 14.92; Al47 0.38 0.41 14.53; F180 3.59 0.81 16.50; F182 -1.21 4.09 14.41; F192 0.24 4.27 16.49"}, {"state": "AlF₃(NMe₃)₂", "formula": "AlC₆H₁₈N₂F₃", "bonded_neighbours_Å": {"Al1": "F2 1.69, F4 1.69, F3 1.69, N5 2.09, N18 2.09"}, "bader_charges_e": {"Al1": 2.6, "F2": -0.89, "F3": -0.89, "F4": -0.89, "N5": -1.15, "N18": -1.15}, "homo_lumo_gap_eV": {"r²SCAN+rVV10": 6.76, "HSE06-D3(BJ)": 7.27}, "positions_Å": "Al1 9.55 9.58 9.54; F2 10.84 8.48 9.44; F3 8.38 9.39 10.75; F4 9.43 10.85 8.44; N5 10.67 10.79 10.82; C6 11.03 10.03 12.03; C7 9.88 11.97 11.20; C8 11.90 11.22 10.12; H9 10.12 9.71 12.53; H10 11.63 10.65 12.71; H11 11.61 9.15 11.73; H12 9.61 12.52 10.30; H13 8.97 11.64 11.70; H14 10.46 12.62 11.87; H15 12.50 11.86 10.78; H16 11.62 11.77 9.23; H17 12.47 10.34 9.84; N18 8.42 8.36 8.27; C19 8.26 7.03 8.88; C20 9.12 8.23 6.98; C21 7.10 8.97 8.06; H22 7.67 6.38 8.23; H23 9.24 6.59 9.05; H24 7.75 7.14 9.84; H25 8.54 7.59 6.30; H26 9.24 9.22 6.54; H27 10.10 7.79 7.15; H28 6.49 8.35 7.39; H29 7.23 9.96 7.61; H30 6.60 9.08 9.02"}, {"state": "AlF₃", "formula": "AlF₃", "bonded_neighbours_Å": {"Al1": "F4 1.63, F3 1.63, F2 1.63"}, "bader_charges_e": {"Al1": 2.6, "F4": -0.87}}]}, "run_times": ["r²SCAN+rVV10 relaxation in our DFT code, with the learned potential PET-MAD choosing the steps, 12 runs (192 to 222 atoms): 95 to 472 s each on 16 vCPUs (AMD EPYC, Intel Xeon, Intel Xeon 6975P-C).", "r²SCAN+rVV10 single point in our DFT code, with a search for lower electronic states, 12 runs (192 to 222 atoms): 101 to 338 s each on 16 vCPUs (AMD EPYC, AMD EPYC 9755, Intel Xeon, Intel Xeon 6975P-C).", "search for low forms with the learned potential PET-MAD and D3(BJ), 7 runs (192 to 222 atoms): 3,262 to 7,269 s each on 16 vCPUs (AMD EPYC, Intel Xeon).", "search for low forms with the learned potential PET-MAD and D3(BJ) (196 atoms): 4,768 s on 32 vCPUs (AMD EPYC).", "rev-vdW-DF2 single point in our DFT code, with a search for lower electronic states, 5 runs (192 to 222 atoms): 75 to 201 s each on 16 vCPUs (AMD EPYC, AMD EPYC 9755).", "RPBE single point in our DFT code, with a search for lower electronic states, 5 runs (192 to 222 atoms): 63 to 151 s each on 16 vCPUs (AMD EPYC, AMD EPYC 9755, Intel Xeon).", "HSE06-D3(BJ) single point in our DFT code, with a search for lower electronic states (196 atoms): 17 s on one H200.", "ωB97M-V single point in our DFT code, with a search for lower electronic states (196 atoms): 52 s on one H200.", "HSE06-D3(BJ) single point in our DFT code, with a search for lower electronic states, 2 runs (209 to 222 atoms): 22 s each on one H100.", "ωB97M-V single point in our DFT code, with a search for lower electronic states, 2 runs (209 to 222 atoms): 54 to 59 s each on one H100.", "search for a molecule's low forms with the learned potential OrbMol-v2, 3 runs (4 to 30 atoms): 15 to 130 s each on 8 vCPUs (AMD EPYC).", "r²SCAN+rVV10 relaxation of a molecule in our DFT code, with the learned potential OrbMol-v2 choosing the steps, 3 runs (4 to 30 atoms): 13 to 36 s each on 16 vCPUs (AMD EPYC).", "r²SCAN+rVV10 single point of a molecule in our DFT code, with a search for lower electronic states, 2 runs (4 to 13 atoms): 29 to 40 s each on 8 vCPUs (AMD EPYC).", "rev-vdW-DF2 single point of a molecule in our DFT code, with a search for lower electronic states, 2 runs (4 to 13 atoms): 18 to 22 s each on 8 vCPUs (AMD EPYC).", "RPBE single point of a molecule in our DFT code, with a search for lower electronic states, 2 runs (4 to 13 atoms): 10 to 11 s each on 8 vCPUs (AMD EPYC).", "HSE06-D3(BJ) single point of a molecule in our DFT code, with a search for lower electronic states, 2 runs (4 to 13 atoms): 20 to 30 s each on 8 vCPUs (AMD EPYC).", "ωB97M-V single point of a molecule in our DFT code, with a search for lower electronic states, 2 runs (4 to 13 atoms): 63 to 89 s each on 8 vCPUs (AMD EPYC).", "HSE06-D3(BJ) single point in our DFT code, with a search for lower electronic states, 2 runs (192 atoms): 418 to 428 s each on 16 vCPUs (AMD EPYC).", "ωB97M-V single point in our DFT code, with a search for lower electronic states, 2 runs (192 atoms): 1,727 to 2,219 s each on 16 vCPUs (AMD EPYC).", "r²SCAN+rVV10 single point of a molecule in our DFT code, with a search for lower electronic states (30 atoms): 48 s on 16 vCPUs (AMD EPYC).", "rev-vdW-DF2 single point of a molecule in our DFT code, with a search for lower electronic states (30 atoms): 25 s on 16 vCPUs (AMD EPYC).", "RPBE single point of a molecule in our DFT code, with a search for lower electronic states (30 atoms): 13 s on 16 vCPUs (AMD EPYC).", "HSE06-D3(BJ) single point of a molecule in our DFT code, with a search for lower electronic states (30 atoms): 22 s on one H200.", "ωB97M-V single point of a molecule in our DFT code, with a search for lower electronic states (30 atoms): 22 s on one H200.", "r²SCAN+rVV10 single point of the bulk crystal in our DFT code, with a search for lower electronic states (8 atoms): 4 s on 16 vCPUs (AMD EPYC).", "rev-vdW-DF2 single point of the bulk crystal in our DFT code, with a search for lower electronic states (8 atoms): 4 s on 16 vCPUs (AMD EPYC).", "RPBE single point of the bulk crystal in our DFT code, with a search for lower electronic states (8 atoms): 3 s on 16 vCPUs (AMD EPYC).", "HSE06-D3(BJ) single point of the bulk crystal in our DFT code, with a search for lower electronic states (8 atoms): 42 s on 16 vCPUs (AMD EPYC).", "ωB97M-V single point of the bulk crystal in our DFT code, with a search for lower electronic states (8 atoms): 23 s on one H200."]}